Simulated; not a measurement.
{"step": "Al(CH3)* → Al* + CH3*", "covered_by": "Al*, 12 in the cell, or 12.8 a nm²", "face": "NiAl(110)", "about": "Part of a network of reactions for the thermal atomic layer deposition of NiAl on itself. The slab was cut from the crystal at rev-vdW-DF2's lattice (a = 2.881 Å), and is 6.2 Å thick, with its lowest 50% of atoms held and Al and Ni outermost. In rev-vdW-DF2 it had the lowest surface energy of 8 endings of 5 low-index faces that aren't polar, each in its smallest cell, at chemical potentials midway between those of the film's equilibria with its two neighbouring solids. In rev-vdW-DF2's tests of this slab with Cl, CO and an adatom, a finer k-mesh than the energies' moved an energy of adsorption by up to 0.02 eV (1.2%), a wider cell (where the site was the same) by 0.01 eV (1.1%), and more held layers by 0.04 eV (2.9%), where the percentages are of those energies' mean size.", "method": "Plane-wave PAW DFT in our DFT code. rev-vdW-DF2 made the structures and vibrations, from starts that learned potentials proposed, and r²SCAN+rVV10, optB88-vdW and RPBE are single points on those structures. optB88-vdW is close kin to rev-vdW-DF2, so their agreement shows little. RPBE has no dispersion, so it binds large fragments too weakly, to the slab and to each other. A star marks what is adsorbed. Energies are electronic, with no zero-point energy unless they say so. PET-MAD ran with D3 dispersion. The slab is Al32Ni32, with its lowest 32 atoms held, in a cell of 0.94 nm² by 25 Å, with a dipole correction. Its k-mesh is 2×2 shifted for structures and 3×3 for energies, which are extrapolated from a Gaussian smearing of 0.2 eV. Each energy had a search for lower electronic states. rev-vdW-DF2's also tested for a magnet, and the other methods have spin only where it found one. In a bond or a structure the slab's atoms are marked (s) and the layer's (l), and z is from the slab's highest atom under the layer alone. Atoms count as bonded within 1.22 times the sum of their covalent radii plus 0.1 Å, and hollows of different stacking aren't told apart. Wavenumbers are with the slab held still, so by the reduced mass the stretch of a bond to one of its atoms is too low, by up to about half where that atom is much the lighter. The layer is held still too, so the stretch of a heavy atom's bond to one of its light atoms can be several times too low. The layer serves as the surface. Its atoms stay near their places in the lowest arrangement found in which all touch the slab, and none of the slab's moves by over about 1.8 Å. Each energy is taken against that layer alone. Whatever the equation names is added to the whole layer. Whether such a layer would form, or last at a process's temperature, isn't tested here. Each reactant and product is at its lowest found, in a cell of its own with the whole layer.", "the_layer_alone_in_rev-vdW-DF2": {"copies_by_their_bonds": {"Al to 2 Al and 2 Ni": 8, "Al to 2 Al": 4}, "contacts_of_bonding_length_between_copies": {"Al–Al": 24}}, "search": "The learned potential PET-MAD began 18 scans and 40 guesses with the bonds half made, and refined the lowest. DFT tried 1 of its lowest paths, and a lower one may exist. Moves between sites are taken to be faster than the step.", "known_errors": ["Against 15 barriers of small molecules on Ru, Rh, Ir and NiAl, derived from measurements (three are those of functionals that match molecular beams, one of them RPBE), the mean absolute error was 0.41 eV (46% of the mean size) in rev-vdW-DF2, 0.50 (55%) in r²SCAN+rVV10, 0.35 (39%) in optB88-vdW and 0.16 (18%) in RPBE. On average rev-vdW-DF2 put the 7 from the gas 0.56 eV (77%) too low, the 5 splittings on the surface 0.29 eV (31%) too low and the 3 recombinations 0.28 eV (22%) too high. In rev-vdW-DF2, 29 differences between them of over 0.2 eV (0.87 on average) were 58% off, and 86% had the right sign. So rev-vdW-DF2 missed our pass mark (0.2 eV and 25%, with differences under 50% off and 85% right in sign). RPBE met it. Trends between faces are barely tested. No measured case had a halogen, a precursor or a large ligand, or was on Mo or a silicide.", "In all 26 whole reactions that were checked against tabulated enthalpies (of metal halides, carbonyls and RuO₄), all four methods put the way from the gaseous precursor to the film too far uphill, by a mean 1.6 to 1.9 eV a molecule (47% to 57% of the mean size). Their spread doesn't show this error, and how it's shared among the steps is unknown.", "That check is of clean faces. Among spectators only two values were checked, water's binding among O on Ru and CO's barrier to burning among O on Rh (with 0.44 of a layer, against the measured 0.5), and the mean absolute error was 0.18 eV (20% of the mean size) in rev-vdW-DF2, 0.33 (37%) in r²SCAN+rVV10, 0.18 (21%) in optB88-vdW and 0.27 (30%) in RPBE. These are too few for a pass.", "A lower arrangement may exist. A fragment that is no step's reactant has seldom had such a start.", "Of 161 random states and tops on covered faces, a search twice as long from another seed found one lower by over 0.1 eV for 29 (18%), by 1.12 eV at most, and only a higher one for 25. It found one for 1 of the 2 that had none.", "In 14 random cases with no spin in the narrower cells, VASP's r²SCAN+rVV10 gave the saddles' heights over their two ends within 0.008 eV of this program's on average (1.0% of their mean size), and 0.04 eV at worst."], "outcome": "The top is a saddle that was converged on DFT's forces, with a negative curvature along its mode. DFT relaxations from its two sides gave the structures before and after it. Those could stop at 0.05 eV/Å, so either may be a shelf and no true minimum.", "top_above_the_reactants_eV": {"covered": {"rev-vdW-DF2": 0.65, "r²SCAN+rVV10": 0.69, "optB88-vdW": 0.67, "RPBE": 0.67, "range": "0.04 eV, 6% of their mean size (0.04 eV without RPBE)"}, "clean": {"rev-vdW-DF2": 1.47, "r²SCAN+rVV10": 1.69, "optB88-vdW": 1.47, "RPBE": 1.81}}, "top_above_the_products_eV": {"covered": {"rev-vdW-DF2": 0.33, "r²SCAN+rVV10": 0.28, "optB88-vdW": 0.34, "RPBE": 0.45, "range": "0.17 eV, 49% of their mean size (0.06 eV without RPBE)"}, "clean": {"rev-vdW-DF2": 0.21, "r²SCAN+rVV10": 0.36, "optB88-vdW": 0.13, "RPBE": 0.18}}, "reaction_energy_eV": {"covered": {"rev-vdW-DF2": 0.32, "r²SCAN+rVV10": 0.4, "optB88-vdW": 0.32, "RPBE": 0.22, "range": "0.18 eV, 57% of their mean size (0.08 eV without RPBE)", "signs": "agree"}, "clean": {"rev-vdW-DF2": 1.26, "r²SCAN+rVV10": 1.33, "optB88-vdW": 1.33, "RPBE": 1.63}}, "rise_of_the_top_from_the_clean_face_eV": {"rev-vdW-DF2": -0.48, "r²SCAN+rVV10": -0.6, "optB88-vdW": -0.43, "RPBE": -0.92, "range": "0.49 eV, 81% of their mean size (0.17 eV without RPBE)", "signs": "agree"}, "rates": {"about": "By transition-state theory, at kT/h over the highest in free energy of the top and the two sides, with no tunnelling, diffusion or count of equivalent paths. Where two fragments meet, a constant is per site, and is to be multiplied by both coverages. The adsorbate's atoms vibrate harmonically on a rigid slab, with imaginary modes and those under 50 cm⁻¹ raised to that, which understates the entropy of what is loosely bound. They leave out the layer's own vibrations and the entropy of its arrangements.", "°C": [200, 300, 400], "forward": {"rev-vdW-DF2_zero_point_change_to_the_top_eV": -0.03, "rev-vdW-DF2_prefactor_over_the_top_at_300_°C_per_s": "8.6e+11", "log10_rate_constant_per_s": {"rev-vdW-DF2": [5.3, 6.5, 7.3], "r²SCAN+rVV10": [4.9, 6.2, 7.0], "optB88-vdW": [5.2, 6.4, 7.2], "RPBE": [5.1, 6.3, 7.2], "range": [0.4, 0.3, 0.3], "range_without_RPBE": [0.4, 0.3, 0.3]}}, "backward": {"rev-vdW-DF2_zero_point_change_to_the_top_eV": -0.03, "rev-vdW-DF2_prefactor_over_the_top_at_300_°C_per_s": "1.3e+12", "log10_rate_constant_per_s": {"rev-vdW-DF2": [8.9, 9.5, 9.9], "r²SCAN+rVV10": [9.4, 9.9, 10.2], "optB88-vdW": [8.8, 9.4, 9.8], "RPBE": [7.6, 8.4, 9.0], "range": [1.8, 1.5, 1.2], "range_without_RPBE": [0.6, 0.5, 0.4]}}}, "in_rev-vdW-DF2": {"apart": {"Al(CH3)*": "Al to 6 Al", "Al*": "Al to 8 Al", "CH3*": "C to 1 Al"}, "along_the_path": {"before": {"eV_against_the_top_on_the_structures_mesh": -0.66, "parting_Al1–C2_Å": 1.98, "bonded": "Al to 6 Al"}, "top": {"eV_against_the_top_on_the_structures_mesh": 0.0, "parting_Al1–C2_Å": 2.23, "bonded": "Al to 6 Al; C to 1 Al"}, "after": {"eV_against_the_top_on_the_structures_mesh": -0.45, "parting_Al1–C2_Å": 3.87, "bonded": "Al to 7 Al; C to 1 Al"}}, "at_the_top": {"bonds_to_the_slab_Å": {"Al1–Al(l)": [2.58, 2.72, 2.73, 2.73, 2.74, 3.04], "C2–Al(l)": [2.25]}, "own_bonds_Å": {"Al1–C2": 2.23, "C2–H3": 1.1, "C2–H4": 1.11, "C2–H5": 1.11}, "bader_charge_e": -0.33, "bader_charges_e": {"Al1": 0.47, "C2": -0.85, "H3": 0.02, "H4": 0.01, "H5": 0.03}, "work_function_eV": {"the_layer_alone": 4.4, "with_it": 3.93}, "wavenumbers_cm-1": "170i 92 112 142 223 248 370 421 612 1178 1369 1384 2855 2926 3007", "structure_Å": "Al1 0.00 0.00 3.13; C2 -0.73 -1.02 4.98; H3 -1.64 -0.61 5.44; H4 0.12 -0.42 5.38; H5 -0.51 -2.01 5.42; Al(l) 1.69 2.40 2.35; Al(l) 2.50 -0.20 2.06; Al(l) -1.49 -2.11 3.15; Al(l) 0.90 -2.27 1.89; Al(l) -1.04 2.28 2.07; Al(l) -2.44 0.08 1.89"}}, "notes": ["The equation's Al* is a further atom on the whole layer, which is often bound more weakly than the layer's own, and its coverage isn't the layer's."], "notes_on_the_results": {"doubts": ["CH3* moves an atom of the slab or the layer by 0.93 Å, so it doesn't simply lie on the face as that was cut."]}, "run_times": ["a search for a fragment's layers with the learned potential PET-MAD (84 atoms): 852 s on 16 vCPUs (AMD EPYC).", "anneals by molecular dynamics, and relaxations with a learned potential, and not DFT (76 atoms): 113 s on one shared H100.", "relaxations with a learned potential, and not DFT (76 atoms): 1 s on one shared H100.", "rev-vdW-DF2 relaxation of a slab in our DFT code, 5 runs (76 atoms): 21 to 84 s each on 16 vCPUs (AMD EPYC, Intel Xeon).", "rev-vdW-DF2 single point on a slab in our DFT code, with a search for lower electronic states, 4 runs (76 to 81 atoms): 26 to 387 s each on 16 vCPUs (AMD EPYC, Intel Xeon).", "a search for a fragment's poses with the learned potential PET-MAD (81 atoms): 251 s on 16 vCPUs (AMD EPYC).", "a search for a step's saddles with the learned potential PET-MAD (81 atoms): 1,537 s on 16 vCPUs (Intel Xeon).", "rev-vdW-DF2 search for a saddle and its ends in our DFT code, with the learned potential PET-MAD choosing the steps (81 atoms): 405 s on 16 vCPUs (Intel Xeon).", "r²SCAN+rVV10 single point on a slab in our DFT code, with a search for lower electronic states, 2 runs (76 to 81 atoms): 98 to 116 s each on 16 vCPUs (AMD EPYC).", "optB88-vdW single point on a slab in our DFT code, with a search for lower electronic states, 2 runs (76 to 81 atoms): 37 to 43 s each on 16 vCPUs (AMD EPYC, Intel Xeon).", "RPBE single point on a slab in our DFT code, with a search for lower electronic states, 2 runs (76 to 81 atoms): 22 to 23 s each on 16 vCPUs (AMD EPYC).", "rev-vdW-DF2 force constants of an adsorbate by finite differences in our DFT code (81 atoms): 328 s on 16 vCPUs (AMD EPYC)."]}